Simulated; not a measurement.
{"series": "the dangling bonds of one stack, in a stack of nitrided GeO₂ on Ge(001)", "what_changes": "its site", "about": "These values are gathered from the members' own records, and the series may have further members that aren't given here. A pair of members is compared in the methods that have both. The methods disagree on it if two put it in opposite orders, each by more than any stated margin, and it's otherwise too close to tell if one is within that margin. Signs are counted likewise. A percentage is null where the mean size is within the margin. Agreement between methods doesn't show that they're right.", "quantities": [{"quantity": "the level +1/0, in eV over the valence edge of Ge", "methods_and_checks": ["Plane-wave PAW DFT, with waves that fade out about a cutoff of 510 eV and end at 561, the one k-point (¼, ¼, ¼) and 0.01 eV of Gaussian smearing. The meta-GGA r²SCAN and the screened hybrid HSE06 each relaxed all the atoms, at a fixed lattice. Each cell is a periodic stack of 200 to 350 atoms or so, and a charge's images are corrected for in a model of layered dielectrics. Each charge has the lowest form that a search found near that site with the charge kept at the defect. Where a level lies outside the stack's gap, one of its charges is only metastable, and may lie several eV over a form that gives its carrier to the bands. A layer's band edges are calculated apart, in the same functional on a k-mesh, and lined up by the potential at its inner atoms. They are the bulk material's, and lack a thin layer's confinement, though a monolayer's are those of the lone sheet. A crystal's have r²SCAN's shift from spin–orbit coupling, which nothing else has, and a glass's lie in the tails of its bands. Against 10 measured levels of dangling bonds at Si and SiC under SiO₂, HSE06 was 0.58 eV off on average (28% of the gap). That failed our check, as it did no better between like cases than predicting no change. On Si its +1/0 levels were on average 0.31 eV too low (28%), and its 0/−1 levels 0.13 eV too high (12%). On SiC those of a C adatom over a second-layer C, which may not be the measured centre, were 2.01 eV too high (62%). Against 46 measured levels of main-group defects in bulk crystals, placed in the middle of such stacks' channels, HSE06 gave a value for 43, and was 0.13 eV off on average (7% of the gap). That missed our marks, but beat predicting no change between like cases. Against 24 measured levels of transition metals placed likewise, HSE06 was 0.18 eV off on average (13% of the gap). That passed our check. Against 9 measured levels in insulators, which are less surely assigned, HSE06 gave a value for 7, and was 0.54 eV off on average (8% of the insulator's calculated gap), mostly too low. That missed our marks, but beat predicting no change between like cases. Against 36 measured valence offsets at insulators, HSE06 was 0.73 eV off on average (36% of their size), mostly too low. That missed our marks, but beat predicting no change between like cases. HSE06's isotropic hyperfine couplings were a median of 22% from 9 measured ones. That missed our marks, but beat predicting no change between like cases."], "members": [{"member": "a dangling bond on Ge, backed by three Ge, 0.9 Å into the Ge from interface 1, Ge(001) under nitrided GeO₂ (at H98)", "HSE06": -0.44, "HISS": -0.35}, {"member": "a dangling bond on Ge, backed by three Ge, 0.9 Å into the Ge from interface 2, Ge(001) under nitrided GeO₂ (at H99)", "HSE06": -0.34, "HISS": -0.25, "TASK": -0.56}, {"member": "a dangling bond on Ge, backed by three O, 5.1 Å into the amorphous GeO₂ from interface 1, Ge(001) under nitrided GeO₂ (at H110)", "note": "In HSE06's charge +1 every held start rebonded, so that the defect left the site at which it was made, or spread into the glass. A level to a charge that stayed includes that rearrangement, which needn't be undone when the carrier returns.", "HSE06": 0.38, "HISS": 0.42, "TASK": -0.07, "r²SCAN": 0.14}], "agreement": {"margin": 0.05, "HISS against HSE06": {"on_each_member's_sign": {"agree": 3, "disagree": 0}, "on_each_pair's_order": {"agree": 3, "disagree": 0}, "mean_difference": 0.0733, "mean_absolute_difference_as_percent_of_the_mean_size": 19.0, "mean_absolute_difference_in_changes_between_members_as_percent_of_their_mean_size": 6.1}, "TASK against HSE06": {"on_each_member's_sign": {"agree": 1, "disagree": 1}, "on_each_pair's_order": {"agree": 1, "disagree": 0}, "mean_difference": -0.335, "mean_absolute_difference_as_percent_of_the_mean_size": 93.1, "mean_absolute_difference_in_changes_between_members_as_percent_of_their_mean_size": 31.9}}}, {"quantity": "the level 0/−1, in eV over the valence edge of Ge", "methods_and_checks": ["Plane-wave PAW DFT, with waves that fade out about a cutoff of 510 eV and end at 561, the one k-point (¼, ¼, ¼) and 0.01 eV of Gaussian smearing. The meta-GGA r²SCAN and the screened hybrid HSE06 each relaxed all the atoms, at a fixed lattice. Each cell is a periodic stack of 200 to 350 atoms or so, and a charge's images are corrected for in a model of layered dielectrics. Each charge has the lowest form that a search found near that site with the charge kept at the defect. Where a level lies outside the stack's gap, one of its charges is only metastable, and may lie several eV over a form that gives its carrier to the bands. A layer's band edges are calculated apart, in the same functional on a k-mesh, and lined up by the potential at its inner atoms. They are the bulk material's, and lack a thin layer's confinement, though a monolayer's are those of the lone sheet. A crystal's have r²SCAN's shift from spin–orbit coupling, which nothing else has, and a glass's lie in the tails of its bands. Against 10 measured levels of dangling bonds at Si and SiC under SiO₂, HSE06 was 0.58 eV off on average (28% of the gap). That failed our check, as it did no better between like cases than predicting no change. On Si its +1/0 levels were on average 0.31 eV too low (28%), and its 0/−1 levels 0.13 eV too high (12%). On SiC those of a C adatom over a second-layer C, which may not be the measured centre, were 2.01 eV too high (62%). Against 46 measured levels of main-group defects in bulk crystals, placed in the middle of such stacks' channels, HSE06 gave a value for 43, and was 0.13 eV off on average (7% of the gap). That missed our marks, but beat predicting no change between like cases. Against 24 measured levels of transition metals placed likewise, HSE06 was 0.18 eV off on average (13% of the gap). That passed our check. Against 9 measured levels in insulators, which are less surely assigned, HSE06 gave a value for 7, and was 0.54 eV off on average (8% of the insulator's calculated gap), mostly too low. That missed our marks, but beat predicting no change between like cases. Against 36 measured valence offsets at insulators, HSE06 was 0.73 eV off on average (36% of their size), mostly too low. That missed our marks, but beat predicting no change between like cases. HSE06's isotropic hyperfine couplings were a median of 22% from 9 measured ones. That missed our marks, but beat predicting no change between like cases."], "members": [{"member": "a dangling bond on Ge, backed by three Ge, 0.9 Å into the Ge from interface 1, Ge(001) under nitrided GeO₂ (at H98)", "HSE06": 0.01, "HISS": 0.27, "TASK": -0.08, "r²SCAN": -0.18}, {"member": "a dangling bond on Ge, backed by three Ge, 0.9 Å into the Ge from interface 2, Ge(001) under nitrided GeO₂ (at H99)", "HSE06": 0.06, "HISS": 0.31, "TASK": -0.02, "r²SCAN": -0.14}, {"member": "a dangling bond on Ge, backed by three O, 5.1 Å into the amorphous GeO₂ from interface 1, Ge(001) under nitrided GeO₂ (at H110)", "note": "In HSE06's charge +1 every held start rebonded, so that the defect left the site at which it was made, or spread into the glass. A level to a charge that stayed includes that rearrangement, which needn't be undone when the carrier returns.", "HSE06": 0.42, "HISS": 0.71, "TASK": 0.28, "r²SCAN": 0.15}], "agreement": {"margin": 0.05, "HISS against HSE06": {"on_each_member's_sign": {"agree": 2, "disagree": 0, "too_close_to_tell": 1}, "on_each_pair's_order": {"agree": 2, "disagree": 0, "too_close_to_tell": 1}, "mean_difference": 0.267, "mean_absolute_difference_as_percent_of_the_mean_size": 163.3, "mean_absolute_difference_in_changes_between_members_as_percent_of_their_mean_size": 9.8}, "TASK against HSE06": {"on_each_member's_sign": {"agree": 1, "disagree": 0, "too_close_to_tell": 2}, "on_each_pair's_order": {"agree": 2, "disagree": 0, "too_close_to_tell": 1}, "mean_difference": -0.103, "mean_absolute_difference_as_percent_of_the_mean_size": 63.3, "mean_absolute_difference_in_changes_between_members_as_percent_of_their_mean_size": 14.6}, "r²SCAN against HSE06": {"on_each_member's_sign": {"agree": 1, "disagree": 1, "too_close_to_tell": 1}, "on_each_pair's_order": {"agree": 2, "disagree": 0, "too_close_to_tell": 1}, "mean_difference": -0.22, "mean_absolute_difference_as_percent_of_the_mean_size": 134.7, "mean_absolute_difference_in_changes_between_members_as_percent_of_their_mean_size": 19.5}}}, {"quantity": "the formation energy of charge +1, in eV, from the site with its H, with atoms exchanged with their elements and the Fermi level at the valence edge of Ge", "methods_and_checks": ["Plane-wave PAW DFT, with waves that fade out about a cutoff of 510 eV and end at 561, the one k-point (¼, ¼, ¼) and 0.01 eV of Gaussian smearing. The meta-GGA r²SCAN and the screened hybrid HSE06 each relaxed all the atoms, at a fixed lattice. Each cell is a periodic stack of 200 to 350 atoms or so, and a charge's images are corrected for in a model of layered dielectrics. Each charge has the lowest form that a search found near that site with the charge kept at the defect. Where a level lies outside the stack's gap, one of its charges is only metastable, and may lie several eV over a form that gives its carrier to the bands. A layer's band edges are calculated apart, in the same functional on a k-mesh, and lined up by the potential at its inner atoms. They are the bulk material's, and lack a thin layer's confinement, though a monolayer's are those of the lone sheet. A crystal's have r²SCAN's shift from spin–orbit coupling, which nothing else has, and a glass's lie in the tails of its bands. Against 10 measured levels of dangling bonds at Si and SiC under SiO₂, HSE06 was 0.58 eV off on average (28% of the gap). That failed our check, as it did no better between like cases than predicting no change. On Si its +1/0 levels were on average 0.31 eV too low (28%), and its 0/−1 levels 0.13 eV too high (12%). On SiC those of a C adatom over a second-layer C, which may not be the measured centre, were 2.01 eV too high (62%). Against 46 measured levels of main-group defects in bulk crystals, placed in the middle of such stacks' channels, HSE06 gave a value for 43, and was 0.13 eV off on average (7% of the gap). That missed our marks, but beat predicting no change between like cases. Against 24 measured levels of transition metals placed likewise, HSE06 was 0.18 eV off on average (13% of the gap). That passed our check. Against 9 measured levels in insulators, which are less surely assigned, HSE06 gave a value for 7, and was 0.54 eV off on average (8% of the insulator's calculated gap), mostly too low. That missed our marks, but beat predicting no change between like cases. Against 36 measured valence offsets at insulators, HSE06 was 0.73 eV off on average (36% of their size), mostly too low. That missed our marks, but beat predicting no change between like cases. HSE06's isotropic hyperfine couplings were a median of 22% from 9 measured ones. That missed our marks, but beat predicting no change between like cases."], "members": [{"member": "a dangling bond on Ge, backed by three Ge, 0.9 Å into the Ge from interface 1, Ge(001) under nitrided GeO₂ (at H98)", "HSE06": 1.2, "HISS": 1.23}, {"member": "a dangling bond on Ge, backed by three Ge, 0.9 Å into the Ge from interface 2, Ge(001) under nitrided GeO₂ (at H99)", "HSE06": 0.95, "HISS": 0.98}, {"member": "a dangling bond on Ge, backed by three O, 5.1 Å into the amorphous GeO₂ from interface 1, Ge(001) under nitrided GeO₂ (at H110)", "note": "In HSE06's charge +1 every held start rebonded, so that the defect left the site at which it was made, or spread into the glass. A level to a charge that stayed includes that rearrangement, which needn't be undone when the carrier returns.", "HSE06": 0.93, "HISS": 1.03, "r²SCAN": 1.11}], "agreement": {"margin": 0.05, "all methods": {"on_each_member's_sign": {"agree": 3, "disagree": 0}, "on_each_pair's_order": {"agree": 2, "disagree": 0, "too_close_to_tell": 1}}, "HISS against HSE06": {"on_each_member's_sign": {"agree": 3, "disagree": 0}, "on_each_pair's_order": {"agree": 2, "disagree": 0, "too_close_to_tell": 1}, "mean_difference": 0.0533, "mean_absolute_difference_as_percent_of_the_mean_size": 5.2, "mean_absolute_difference_in_changes_between_members_as_percent_of_their_mean_size": 25.9}}}, {"quantity": "the formation energy of charge 0, in eV, from the site with its H, with atoms exchanged with their elements", "methods_and_checks": ["Plane-wave PAW DFT, with waves that fade out about a cutoff of 510 eV and end at 561, the one k-point (¼, ¼, ¼) and 0.01 eV of Gaussian smearing. The meta-GGA r²SCAN and the screened hybrid HSE06 each relaxed all the atoms, at a fixed lattice. Each cell is a periodic stack of 200 to 350 atoms or so, and a charge's images are corrected for in a model of layered dielectrics. Each charge has the lowest form that a search found near that site with the charge kept at the defect. Where a level lies outside the stack's gap, one of its charges is only metastable, and may lie several eV over a form that gives its carrier to the bands. A layer's band edges are calculated apart, in the same functional on a k-mesh, and lined up by the potential at its inner atoms. They are the bulk material's, and lack a thin layer's confinement, though a monolayer's are those of the lone sheet. A crystal's have r²SCAN's shift from spin–orbit coupling, which nothing else has, and a glass's lie in the tails of its bands. Against 10 measured levels of dangling bonds at Si and SiC under SiO₂, HSE06 was 0.58 eV off on average (28% of the gap). That failed our check, as it did no better between like cases than predicting no change. On Si its +1/0 levels were on average 0.31 eV too low (28%), and its 0/−1 levels 0.13 eV too high (12%). On SiC those of a C adatom over a second-layer C, which may not be the measured centre, were 2.01 eV too high (62%). Against 46 measured levels of main-group defects in bulk crystals, placed in the middle of such stacks' channels, HSE06 gave a value for 43, and was 0.13 eV off on average (7% of the gap). That missed our marks, but beat predicting no change between like cases. Against 24 measured levels of transition metals placed likewise, HSE06 was 0.18 eV off on average (13% of the gap). That passed our check. Against 9 measured levels in insulators, which are less surely assigned, HSE06 gave a value for 7, and was 0.54 eV off on average (8% of the insulator's calculated gap), mostly too low. That missed our marks, but beat predicting no change between like cases. Against 36 measured valence offsets at insulators, HSE06 was 0.73 eV off on average (36% of their size), mostly too low. That missed our marks, but beat predicting no change between like cases. HSE06's isotropic hyperfine couplings were a median of 22% from 9 measured ones. That missed our marks, but beat predicting no change between like cases."], "members": [{"member": "a dangling bond on Ge, backed by three Ge, 0.9 Å into the Ge from interface 1, Ge(001) under nitrided GeO₂ (at H98)", "HSE06": 0.76, "HISS": 0.88, "r²SCAN": 0.71}, {"member": "a dangling bond on Ge, backed by three Ge, 0.9 Å into the Ge from interface 2, Ge(001) under nitrided GeO₂ (at H99)", "HSE06": 0.62, "HISS": 0.73, "r²SCAN": 0.58}, {"member": "a dangling bond on Ge, backed by three O, 5.1 Å into the amorphous GeO₂ from interface 1, Ge(001) under nitrided GeO₂ (at H110)", "note": "In HSE06's charge +1 every held start rebonded, so that the defect left the site at which it was made, or spread into the glass. A level to a charge that stayed includes that rearrangement, which needn't be undone when the carrier returns.", "HSE06": 1.31, "HISS": 1.45, "r²SCAN": 1.25}], "agreement": {"margin": 0.05, "all methods": {"on_each_member's_sign": {"agree": 3, "disagree": 0}, "on_each_pair's_order": {"agree": 3, "disagree": 0}}, "HISS against HSE06": {"on_each_member's_sign": {"agree": 3, "disagree": 0}, "on_each_pair's_order": {"agree": 3, "disagree": 0}, "mean_difference": 0.123, "mean_absolute_difference_as_percent_of_the_mean_size": 13.8, "mean_absolute_difference_in_changes_between_members_as_percent_of_their_mean_size": 4.3}, "r²SCAN against HSE06": {"on_each_member's_sign": {"agree": 3, "disagree": 0}, "on_each_pair's_order": {"agree": 3, "disagree": 0}, "mean_difference": -0.05, "mean_absolute_difference_as_percent_of_the_mean_size": 5.6, "mean_absolute_difference_in_changes_between_members_as_percent_of_their_mean_size": 2.9}}}, {"quantity": "the formation energy of charge −1, in eV, from the site with its H, with atoms exchanged with their elements and the Fermi level at the valence edge of Ge", "methods_and_checks": ["Plane-wave PAW DFT, with waves that fade out about a cutoff of 510 eV and end at 561, the one k-point (¼, ¼, ¼) and 0.01 eV of Gaussian smearing. The meta-GGA r²SCAN and the screened hybrid HSE06 each relaxed all the atoms, at a fixed lattice. Each cell is a periodic stack of 200 to 350 atoms or so, and a charge's images are corrected for in a model of layered dielectrics. Each charge has the lowest form that a search found near that site with the charge kept at the defect. Where a level lies outside the stack's gap, one of its charges is only metastable, and may lie several eV over a form that gives its carrier to the bands. A layer's band edges are calculated apart, in the same functional on a k-mesh, and lined up by the potential at its inner atoms. They are the bulk material's, and lack a thin layer's confinement, though a monolayer's are those of the lone sheet. A crystal's have r²SCAN's shift from spin–orbit coupling, which nothing else has, and a glass's lie in the tails of its bands. Against 10 measured levels of dangling bonds at Si and SiC under SiO₂, HSE06 was 0.58 eV off on average (28% of the gap). That failed our check, as it did no better between like cases than predicting no change. On Si its +1/0 levels were on average 0.31 eV too low (28%), and its 0/−1 levels 0.13 eV too high (12%). On SiC those of a C adatom over a second-layer C, which may not be the measured centre, were 2.01 eV too high (62%). Against 46 measured levels of main-group defects in bulk crystals, placed in the middle of such stacks' channels, HSE06 gave a value for 43, and was 0.13 eV off on average (7% of the gap). That missed our marks, but beat predicting no change between like cases. Against 24 measured levels of transition metals placed likewise, HSE06 was 0.18 eV off on average (13% of the gap). That passed our check. Against 9 measured levels in insulators, which are less surely assigned, HSE06 gave a value for 7, and was 0.54 eV off on average (8% of the insulator's calculated gap), mostly too low. That missed our marks, but beat predicting no change between like cases. Against 36 measured valence offsets at insulators, HSE06 was 0.73 eV off on average (36% of their size), mostly too low. That missed our marks, but beat predicting no change between like cases. HSE06's isotropic hyperfine couplings were a median of 22% from 9 measured ones. That missed our marks, but beat predicting no change between like cases."], "members": [{"member": "a dangling bond on Ge, backed by three Ge, 0.9 Å into the Ge from interface 1, Ge(001) under nitrided GeO₂ (at H98)", "HSE06": 0.77, "HISS": 1.16, "r²SCAN": 0.53}, {"member": "a dangling bond on Ge, backed by three Ge, 0.9 Å into the Ge from interface 2, Ge(001) under nitrided GeO₂ (at H99)", "HSE06": 0.68, "HISS": 1.05, "r²SCAN": 0.44}, {"member": "a dangling bond on Ge, backed by three O, 5.1 Å into the amorphous GeO₂ from interface 1, Ge(001) under nitrided GeO₂ (at H110)", "note": "In HSE06's charge +1 every held start rebonded, so that the defect left the site at which it was made, or spread into the glass. A level to a charge that stayed includes that rearrangement, which needn't be undone when the carrier returns.", "HSE06": 1.74, "HISS": 2.16, "r²SCAN": 1.4}], "agreement": {"margin": 0.05, "all methods": {"on_each_member's_sign": {"agree": 3, "disagree": 0}, "on_each_pair's_order": {"agree": 3, "disagree": 0}}, "HISS against HSE06": {"on_each_member's_sign": {"agree": 3, "disagree": 0}, "on_each_pair's_order": {"agree": 3, "disagree": 0}, "mean_difference": 0.393, "mean_absolute_difference_as_percent_of_the_mean_size": 37.0, "mean_absolute_difference_in_changes_between_members_as_percent_of_their_mean_size": 4.7}, "r²SCAN against HSE06": {"on_each_member's_sign": {"agree": 3, "disagree": 0}, "on_each_pair's_order": {"agree": 3, "disagree": 0}, "mean_difference": -0.273, "mean_absolute_difference_as_percent_of_the_mean_size": 25.7, "mean_absolute_difference_in_changes_between_members_as_percent_of_their_mean_size": 9.4}}}]}